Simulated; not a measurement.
{"formula": "ZnTlSb", "space_group": "Pnma", "property": "electric field gradients and quadrupole couplings", "method": {"name": "r²SCAN+rVV10", "program": "dft", "known_error": "In our tests on 74 crystals, 83 quadrupole couplings of various elements lay typically 10% from the measured ones, and within 25% four times in five, though small ones can be far off."}, "notes": ["The gradients are for atoms at rest. Vzz is the tensor's principal value of largest size. A coupling is the size of eQVzz/h, for the isotope's tabulated quadrupole moment Q (Stone, IAEA, INDC(NDS)-0833, 2021).", "Spin–orbit coupling is left out, which can move the gradients at and beside Tl and Sb. In our tests it moved some heavy elements' by next to nothing, and Bi's in Bi₂Se₃ by over half.", "We haven't compared a gradient at Tl with measurement, so the known error doesn't cover it.", "The remaining notes are on the crystal's structure and ground state.", "With spin–orbit coupling a gap in r²SCAN+rVV10 is usually too narrow, so it needn't be nearer the real one than the gap without."], "caution": "Some of these results are doubtful; see the notes after them.", "values": {"sites": {"Zn": {"Vzz_1e21_V_per_m2": 2.66, "asymmetry": 0.2, "isotope": "67Zn", "quadrupole_coupling_size_MHz": 7.86, "highest_NQR_line_MHz": 2.34}, "Tl": {"Vzz_1e21_V_per_m2": -6.16, "asymmetry": 0.94}, "Sb": {"Vzz_1e21_V_per_m2": -1.03, "asymmetry": 0.37, "Vzz_axis": "towards a neighbouring Zn", "isotope": "121Sb", "quadrupole_coupling_size_MHz": 13.5, "highest_NQR_line_MHz": 3.94}}}, "structure": {"cell": {"a": 8.692, "b": 4.705, "c": 7.427}, "sites": [["Zn", "4c", 0.1577, 0.25, 0.0892], ["Tl", "4c", 0.4841, 0.25, 0.8365], ["Sb", "4c", 0.3262, 0.25, 0.3966]], "relaxed_in": "r²SCAN+rVV10", "starting_structure": "a calculated one, made by putting other elements into a structure from the Materials Project or the Crystallography Open Database and relaxing it with the learned potential PET-OMat"}, "ground_state": {"method": "r²SCAN+rVV10", "program": "dft", "energy_above_hull_meV_per_atom": 0, "magnetic_order": "none"}, "notes_on_the_results": {"notes": ["By Löwdin's projections, Sb's p orbital along the axis of Vzz holds 1.37 electrons, and the two across it 1.31 each on average. These counts move charge from anions to cations, so they compare only between sites with like neighbours, and to about 0.03 electron. In our tests an imbalance of under 0.2 electron followed the gradient poorly.", "Where the asymmetry is near 1, Vzz's sign and axis say little.", "The remaining notes are on the crystal's structure and ground state.", "In r²SCAN+rVV10, a gap as narrow as this crystal's is often half the real one, or less."]}, "run_times": {"this_property": ["r²SCAN+rVV10 single point with electric field gradients (12 atoms, 144 k-points): 61 s on 4 vCPUs (Intel Xeon).", "r²SCAN+rVV10 single point (12 atoms, 144 k-points): 59 s on 4 vCPUs (Intel Xeon).", "Together these used 8.0 vCPU-minutes."]}}